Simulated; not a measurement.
{"material": "amorphous B₀.₇Sc₀.₃O₁.₅ on 4H-SiC", "family": "amorphous insulators on GaN and silicon carbide", "design": {"channel": "4H-SiC", "host": "B", "guest": "Sc", "share": 0.3, "nitrogen": 0}, "what": "one periodic stack of amorphous B₀.₇Sc₀.₃O₁.₅ and 4H-SiC(0001), with two interfaces", "formula": "Sc14B32C120H24O81Si120", "method": "Quenched from the melt with the learned potential PET-MAD, and partly relaxed in r²SCAN with the channel's inner planes held. The barriers use this stack's line-up, HSE06 edges for the channel, and dielectric-dependent PBE0 edges for the vibrating glass. The channel is two mirrored halves, whose backs are capped with hydrogen and face each other across a gap.", "check_against_measurements": {"summary": "Barriers for holes were compared with 18 photoemission values from three groups, mostly of simple oxides on GaN. A change of insulator within one group's values was 0.63 eV off, against 1.03 eV for predicting no change, but among the metal oxides alone it was hardly better than predicting no change. Barriers for electrons failed the same check (1.6 eV off, no better than no change), and oxynitrides, the interface's own dipole and the other properties are unchecked.", "properties": {"barrier for holes": {"bar": "missed, with an error in a change of 0.63 eV, where 0.5 was allowed and predicting no change gives 1.03", "least_change_taken_as_resolved": "0.65 eV"}}, "failed": {"barrier for electrons": "an error in a change of 1.63 eV, against a bar of 0.50 and 1.60 for predicting no change"}}, "known_limit": "Against 12 measured cases on GaN and SiC, ten of this method's conduction edges were within about 0.8 eV, as often high as low. MgO's was about 3 eV too low, and that of an oxide of Al and Ti 1.5 eV too high. So a change in the barrier for electrons between insulators was no better than predicting none.", "caveats": ["By our own rule, a cell is partly crystallised if its cations' strongest Bragg peak is over half a perfect crystal's. Glassy ones have 0.15 to 0.4 of it, and some lie between.", "The hybrid's gaps of these glasses can miss those of real films by about 2 eV either way. Silica's is 9.9 eV against a measured 8.9 (Afanas'ev and Stesmans, 2000), and MgO's barriers on GaN are 2.3 eV for holes and 0.1 for electrons, against a measured 1.2 and 2.8 (Supardan and colleagues, 2019)."], "quench_ps": 14.4, "partly_crystallised": false, "strongest_bragg_peak_of_the_cations": 0.209, "barriers_ev": {"electrons": 1.565, "holes": 3.53}, "r2scan_gap_at_one_k_point_ev": 2.116, "largest_force_left_ev_angstrom": 0.106, "structure_from_learned_potential": {"lattice_angstrom": [[9.228, 5.328, 0.0], [-9.228, 5.328, 0.0], [0.0, 0.0, 47.417]], "sites_fractional": [["Si", 0.0054, 0.5003, 0.58], ["Si", 0.1584, 0.8311, 0.578], ["Si", 0.0002, 0.0044, 0.5775], ["Si", 0.1689, 0.335, 0.578], ["Si", 0.3337, 0.6682, 0.5775], ["Si", 0.3311, 0.1657, 0.5777], ["Si", 0.503, 0.4992, 0.5771], ["Si", 0.6684, 0.8368, 0.5777], ["Si", 0.4949, 0.9989, 0.5769], ["Si", 0.6631, 0.3357, 0.5765], ["Si", 0.8368, 0.6714, 0.5763], ["Si", 0.8301, 0.1695, 0.5795], ["C", 0.1666, 0.6684, 0.565], ["C", 0.3277, 0.9978, 0.5647], ["C", 0.1671, 0.1684, 0.5644], ["C", 0.336, 0.502, 0.5649], ["C", 0.5008, 0.8344, 0.5644], ["C", 0.4968, 0.332, 0.5633], ["C", 0.6677, 0.6685, 0.5648], ["C", 0.833, 0.0042, 0.5651], ["C", 0.6643, 0.1682, 0.5651], ["C", 0.8359, 0.5013, 0.5657], ["C", 0.9991, 0.8375, 0.5633], ["C", 0.9995, 0.3326, 0.5654], ["Si", 0.1664, 0.6669, 0.5251], ["Si", 0.3318, 0.9993, 0.5249], ["Si", 0.1667, 0.167, 0.5248], ["Si", 0.3337, 0.5001, 0.5249], ["Si", 0.5, 0.8333, 0.5247], ["Si", 0.4989, 0.3328, 0.5242], ["Si", 0.6667, 0.6671, 0.5248], ["Si", 0.8334, 0.0013, 0.5251], ["Si", 0.6666, 0.167, 0.525], ["Si", 0.8344, 0.5002, 0.5252], ["Si", 0.0002, 0.8344, 0.5243], ["Si", 0.9996, 0.3329, 0.5254], ["C", 0.1667, 0.5, 0.5117], ["C", 0.3333, 0.8333, 0.5117], ["C", 0.1667, 1.0, 0.5117], ["C", 0.3333, 0.3333, 0.5117], ["C", 0.5, 0.6667, 0.5117], ["C", 0.5, 0.1667, 0.5117], ["C", 0.6667, 0.5, 0.5117], ["C", 0.8333, 0.8333, 0.5117], ["C", 0.6667, 1.0, 0.5117], ["C", 0.8333, 0.3333, 0.5117], ["C", 0.0, 0.6667, 0.5117], ["C", 0.0, 0.1667, 0.5117], ["Si", 0.1667, 0.5, 0.4717], ["Si", 0.3333, 0.8333, 0.4717], ["Si", 0.1667, 1.0, 0.4717], ["Si", 0.3333, 0.3333, 0.4717], ["Si", 0.5, 0.6667, 0.4717], ["Si", 0.5, 0.1667, 0.4717], ["Si", 0.6667, 0.5, 0.4717], ["Si", 0.8333, 0.8333, 0.4717], ["Si", 0.6667, 1.0, 0.4717], ["Si", 0.8333, 0.3333, 0.4717], ["Si", 0.0, 0.6667, 0.4717], ["Si", 0.0, 0.1667, 0.4717], ["C", 0.1667, 0.6667, 0.4584], ["C", 0.3333, 0.0, 0.4584], ["C", 0.1667, 0.1667, 0.4584], ["C", 0.3333, 0.5, 0.4584], ["C", 0.5, 0.8333, 0.4584], ["C", 0.5, 0.3333, 0.4584], ["C", 0.6667, 0.6667, 0.4584], ["C", 0.8333, 0.0, 0.4584], ["C", 0.6667, 0.1667, 0.4584], ["C", 0.8333, 0.5, 0.4584], ["C", 0.0, 0.8333, 0.4584], ["C", 0.0, 0.3333, 0.4584], ["Si", 0.1667, 0.6667, 0.4186], ["Si", 0.3333, 0.0, 0.4186], ["Si", 0.1667, 0.1667, 0.4186], ["Si", 0.3333, 0.5, 0.4186], ["Si", 0.5, 0.8333, 0.4186], ["Si", 0.5, 0.3333, 0.4186], ["Si", 0.6667, 0.6667, 0.4186], ["Si", 0.8333, 0.0, 0.4186], ["Si", 0.6667, 0.1667, 0.4186], ["Si", 0.8333, 0.5, 0.4186], ["Si", 0.0, 0.8333, 0.4186], ["Si", 0.0, 0.3333, 0.4186], ["C", 1.0, 0.5, 0.4055], ["C", 0.1667, 0.8333, 0.4055], ["C", 0.0, 0.0, 0.4055], ["C", 0.1667, 0.3333, 0.4055], ["C", 0.3333, 0.6667, 0.4055], ["C", 0.3333, 0.1667, 0.4055], ["C", 0.5, 0.5, 0.4055], ["C", 0.6667, 0.8333, 0.4055], ["C", 0.5, 1.0, 0.4055], ["C", 0.6667, 0.3333, 0.4055], ["C", 0.8333, 0.6667, 0.4055], ["C", 0.8333, 0.1667, 0.4055], ["Si", 1.0, 0.5, 0.3655], ["Si", 0.1667, 0.8333, 0.3655], ["Si", 0.0, 0.0, 0.3655], ["Si", 0.1667, 0.3333, 0.3655], ["Si", 0.3333, 0.6667, 0.3655], ["Si", 0.3333, 0.1667, 0.3655], ["Si", 0.5, 0.5, 0.3655], ["Si", 0.6667, 0.8333, 0.3655], ["Si", 0.5, 1.0, 0.3655], ["Si", 0.6667, 0.3333, 0.3655], ["Si", 0.8333, 0.6667, 0.3655], ["Si", 0.8333, 0.1667, 0.3655], ["C", 0.1667, 0.6667, 0.3522], ["C", 0.3333, 0.0, 0.3522], ["C", 0.1667, 0.1667, 0.3522], ["C", 0.3333, 0.5, 0.3522], ["C", 0.5, 0.8333, 0.3522], ["C", 0.5, 0.3333, 0.3522], ["C", 0.6667, 0.6667, 0.3522], ["C", 0.8333, 0.0, 0.3522], ["C", 0.6667, 0.1667, 0.3522], ["C", 0.8333, 0.5, 0.3522], ["C", 0.0, 0.8333, 0.3522], ["C", 0.0, 0.3333, 0.3522], ["H", 0.1667, 0.6667, 0.3297], ["H", 0.3333, 0.0, 0.3297], ["H", 0.1667, 0.1667, 0.3297], ["H", 0.3333, 0.5, 0.3297], ["H", 0.5, 0.8333, 0.3297], ["H", 0.5, 0.3333, 0.3297], ["H", 0.6667, 0.6667, 0.3297], ["H", 0.8333, 0.0, 0.3297], ["H", 0.6667, 0.1667, 0.3297], ["H", 0.8333, 0.5, 0.3297], ["H", 0.0, 0.8333, 0.3297], ["H", 0.0, 0.3333, 0.3297], ["Si", 0.9985, 0.4972, 0.998], ["Si", 0.1663, 0.838, 0.0002], ["Si", 0.994, 0.0008, 0.0003], ["Si", 0.1673, 0.3359, 0.0001], ["Si", 0.3364, 0.6721, 0.9998], ["Si", 0.3271, 0.1612, 0.0006], ["Si", 0.4966, 0.5003, 0.9992], ["Si", 0.6713, 0.8392, 0.0008], ["Si", 0.4979, 0.9952, 0.0004], ["Si", 0.6632, 0.3336, 0.9977], ["Si", 0.8317, 0.6678, 0.9989], ["Si", 0.8349, 0.1639, 0.0004], ["C", 0.1652, 0.6682, 0.0117], ["C", 0.3338, 0.0001, 0.014], ["C", 0.1645, 0.1667, 0.0133], ["C", 0.3324, 0.5035, 0.0132], ["C", 0.5018, 0.8337, 0.0142], ["C", 0.4962, 0.3312, 0.0123], ["C", 0.6654, 0.667, 0.0125], ["C", 0.8331, 0.0018, 0.0156], ["C", 0.666, 0.1668, 0.0113], ["C", 0.8317, 0.4997, 0.0117], ["C", 0.9983, 0.8343, 0.0128], ["C", 0.999, 0.333, 0.0133], ["Si", 0.1661, 0.6666, 0.0524], ["Si", 0.3335, 0.0001, 0.0534], ["Si", 0.1661, 0.1667, 0.053], ["Si", 0.3333, 0.5009, 0.0529], ["Si", 0.5005, 0.8332, 0.0534], ["Si", 0.4995, 0.3329, 0.0525], ["Si", 0.6665, 0.6666, 0.0526], ["Si", 0.8335, 0.0005, 0.054], ["Si", 0.6666, 0.1669, 0.0523], ["Si", 0.833, 0.4998, 0.0522], ["Si", 0.9994, 0.8333, 0.0528], ["Si", 0.9998, 0.3332, 0.0529], ["C", 0.1667, 0.5, 0.0663], ["C", 0.3333, 0.8333, 0.0663], ["C", 0.1667, 1.0, 0.0663], ["C", 0.3333, 0.3333, 0.0663], ["C", 0.5, 0.6667, 0.0663], ["C", 0.5, 0.1667, 0.0663], ["C", 0.6667, 0.5, 0.0663], ["C", 0.8333, 0.8333, 0.0663], ["C", 0.6667, 1.0, 0.0663], ["C", 0.8333, 0.3333, 0.0663], ["C", 0.0, 0.6667, 0.0663], ["C", 0.0, 0.1667, 0.0663], ["Si", 0.1667, 0.5, 0.1062], ["Si", 0.3333, 0.8333, 0.1062], ["Si", 0.1667, 1.0, 0.1062], ["Si", 0.3333, 0.3333, 0.1062], ["Si", 0.5, 0.6667, 0.1062], ["Si", 0.5, 0.1667, 0.1062], ["Si", 0.6667, 0.5, 0.1062], ["Si", 0.8333, 0.8333, 0.1062], ["Si", 0.6667, 1.0, 0.1062], ["Si", 0.8333, 0.3333, 0.1062], ["Si", 0.0, 0.6667, 0.1062], ["Si", 0.0, 0.1667, 0.1062], ["C", 0.1667, 0.6667, 0.1195], ["C", 0.3333, 0.0, 0.1195], ["C", 0.1667, 0.1667, 0.1195], ["C", 0.3333, 0.5, 0.1195], ["C", 0.5, 0.8333, 0.1195], ["C", 0.5, 0.3333, 0.1195], ["C", 0.6667, 0.6667, 0.1195], ["C", 0.8333, 0.0, 0.1195], ["C", 0.6667, 0.1667, 0.1195], ["C", 0.8333, 0.5, 0.1195], ["C", 0.0, 0.8333, 0.1195], ["C", 0.0, 0.3333, 0.1195], ["Si", 0.1667, 0.6667, 0.1593], ["Si", 0.3333, 0.0, 0.1593], ["Si", 0.1667, 0.1667, 0.1593], ["Si", 0.3333, 0.5, 0.1593], ["Si", 0.5, 0.8333, 0.1593], ["Si", 0.5, 0.3333, 0.1593], ["Si", 0.6667, 0.6667, 0.1593], ["Si", 0.8333, 0.0, 0.1593], ["Si", 0.6667, 0.1667, 0.1593], ["Si", 0.8333, 0.5, 0.1593], ["Si", 0.0, 0.8333, 0.1593], ["Si", 0.0, 0.3333, 0.1593], ["C", 1.0, 0.5, 0.1725], ["C", 0.1667, 0.8333, 0.1725], ["C", 0.0, 0.0, 0.1725], ["C", 0.1667, 0.3333, 0.1725], ["C", 0.3333, 0.6667, 0.1725], ["C", 0.3333, 0.1667, 0.1725], ["C", 0.5, 0.5, 0.1725], ["C", 0.6667, 0.8333, 0.1725], ["C", 0.5, 1.0, 0.1725], ["C", 0.6667, 0.3333, 0.1725], ["C", 0.8333, 0.6667, 0.1725], ["C", 0.8333, 0.1667, 0.1725], ["Si", 1.0, 0.5, 0.2124], ["Si", 0.1667, 0.8333, 0.2124], ["Si", 0.0, 0.0, 0.2124], ["Si", 0.1667, 0.3333, 0.2124], ["Si", 0.3333, 0.6667, 0.2124], ["Si", 0.3333, 0.1667, 0.2124], ["Si", 0.5, 0.5, 0.2124], ["Si", 0.6667, 0.8333, 0.2124], ["Si", 0.5, 1.0, 0.2124], ["Si", 0.6667, 0.3333, 0.2124], ["Si", 0.8333, 0.6667, 0.2124], ["Si", 0.8333, 0.1667, 0.2124], ["C", 0.1667, 0.6667, 0.2257], ["C", 0.3333, 0.0, 0.2257], ["C", 0.1667, 0.1667, 0.2257], ["C", 0.3333, 0.5, 0.2257], ["C", 0.5, 0.8333, 0.2257], ["C", 0.5, 0.3333, 0.2257], ["C", 0.6667, 0.6667, 0.2257], ["C", 0.8333, 0.0, 0.2257], ["C", 0.6667, 0.1667, 0.2257], ["C", 0.8333, 0.5, 0.2257], ["C", 0.0, 0.8333, 0.2257], ["C", 0.0, 0.3333, 0.2257], ["H", 0.1667, 0.6667, 0.2483], ["H", 0.3333, 0.0, 0.2483], ["H", 0.1667, 0.1667, 0.2483], ["H", 0.3333, 0.5, 0.2483], ["H", 0.5, 0.8333, 0.2483], ["H", 0.5, 0.3333, 0.2483], ["H", 0.6667, 0.6667, 0.2483], ["H", 0.8333, 0.0, 0.2483], ["H", 0.6667, 0.1667, 0.2483], ["H", 0.8333, 0.5, 0.2483], ["H", 0.0, 0.8333, 0.2483], ["H", 0.0, 0.3333, 0.2483], ["O", 0.1164, 0.09, 0.8836], ["O", 0.648, 0.8422, 0.667], ["O", 0.1333, 0.0418, 0.7095], ["O", 0.3391, 0.668, 0.612], ["B", 0.9878, 0.7724, 0.6254], ["O", 0.4123, 0.1751, 0.788], ["O", 0.4526, 0.4189, 0.8604], ["O", 0.181, 0.1491, 0.7548], ["B", 0.6487, 0.845, 0.7264], ["O", 0.1791, 0.8633, 0.6906], ["O", 0.9656, 0.9994, 0.9664], ["O", 0.267, 0.3764, 0.7312], ["O", 0.6991, 0.8752, 0.9672], ["O", 0.0298, 0.5015, 0.6135], ["B", 0.787, 0.8677, 0.9122], ["Sc", 0.6771, 0.1008, 0.7693], ["Sc", 0.8339, 0.8944, 0.6435], ["B", 0.9046, 0.8879, 0.8225], ["B", 0.5235, 0.743, 0.681], ["B", 0.7822, 0.646, 0.9379], ["B", 0.0945, 0.0398, 0.7372], ["O", 0.4355, 0.3157, 0.7476], ["B", 0.7831, 0.199, 0.6412], ["O", 0.9666, 0.8049, 0.6523], ["B", 0.8732, 0.818, 0.7314], ["O", 0.5271, 0.3532, 0.6519], ["O", 0.6584, 0.3725, 0.82], ["O", 0.7208, 0.511, 0.9272], ["Sc", 0.0845, 0.7568, 0.8003], ["O", 0.5432, 0.623, 0.7611], ["Sc", 0.1836, 0.5169, 0.6408], ["O", 0.4566, 0.1401, 0.8476], ["O", 0.2087, 0.9761, 0.856], ["B", 0.5667, 0.399, 0.6245], ["O", 0.5123, 0.4708, 0.8031], ["B", 0.2396, 0.8091, 0.6709], ["O", 0.3831, 0.8372, 0.9239], ["O", 0.3537, 0.7021, 0.9653], ["O", 0.5293, 0.0406, 0.8001], ["B", 0.9815, 0.6468, 0.7371], ["O", 0.2708, 0.9235, 0.7954], ["O", 0.9642, 0.0902, 0.6608], ["B", 0.9996, 0.2338, 0.6636], ["O", 0.1334, 0.6276, 0.8233], ["O", 0.2992, 0.1322, 0.9655], ["B", 0.6917, 0.9453, 0.8718], ["O", 0.4763, 0.9664, 0.9661], ["O", 0.1829, 0.3394, 0.6123], ["O", 0.1846, 0.1695, 0.8357], ["O", 0.4059, 0.6574, 0.6653], ["O", 0.8169, 0.1703, 0.614], ["O", 0.7221, 0.5682, 0.7832], ["Sc", 0.9713, 0.2098, 0.8276], ["B", 0.1408, 0.5157, 0.8189], ["O", 0.5912, 0.2141, 0.753], ["B", 0.4404, 0.4664, 0.884], ["O", 0.3727, 0.9002, 0.6601], ["O", 0.9125, 0.336, 0.9038], ["O", 0.8332, 0.68, 0.9648], ["B", 0.2889, 0.2801, 0.7446], ["B", 0.0849, 0.1946, 0.8919], ["O", 0.2877, 0.0007, 0.924], ["O", 0.557, 0.4833, 0.6943], ["O", 0.8565, 0.6937, 0.6108], ["O", 0.6543, 0.3305, 0.9635], ["B", 0.1652, 0.0785, 0.8578], ["Sc", 0.342, 0.3509, 0.9383], ["O", 0.8269, 0.9925, 0.9259], ["O", 0.1728, 0.3395, 0.9658], ["B", 0.4859, 0.2358, 0.7621], ["O", 0.1488, 0.6674, 0.6638], ["B", 0.4046, 0.8335, 0.9523], ["O", 0.8469, 0.1443, 0.9654], ["B", 0.3498, 0.9307, 0.9108], ["B", 0.4012, 0.038, 0.7952], ["O", 0.869, 0.3061, 0.8524], ["B", 0.9215, 0.2945, 0.8784], ["Sc", 0.4029, 0.2815, 0.828], ["O", 0.8753, 0.9875, 0.8246], ["O", 0.4776, 0.9868, 0.6108], ["Sc", 0.6711, 0.1933, 0.8324], ["O", 0.9074, 0.7155, 0.7232], ["O", 0.797, 0.7523, 0.9191], ["O", 0.4139, 0.5112, 0.9063], ["O", 0.9324, 0.7874, 0.8202], ["O", 0.8147, 0.1926, 0.8015], ["O", 0.6401, 0.3397, 0.611], ["O", 0.9979, 0.2168, 0.8725], ["B", 0.352, 0.0243, 0.8627], ["O", 0.4845, 0.4909, 0.9655], ["O", 0.6492, 0.1453, 0.651], ["Sc", 0.4646, 0.5296, 0.7236], ["O", 0.3861, 0.9559, 0.8828], ["O", 0.1444, 0.3318, 0.6644], ["O", 0.5246, 0.4873, 0.6117], ["O", 0.9653, 0.934, 0.7478], ["O", 0.144, 0.4008, 0.8144], ["O", 0.7496, 0.8035, 0.7206], ["Sc", 0.4515, 0.1095, 0.6431], ["B", 0.6224, 0.4517, 0.6738], ["O", 0.6723, 0.8442, 0.6123], ["O", 0.4912, 0.304, 0.9258], ["Sc", 0.9573, 0.6391, 0.684], ["O", 0.0248, 0.6789, 0.7638], ["O", 0.5171, 0.7482, 0.7107], ["O", 0.3304, 0.1634, 0.6124], ["O", 0.7644, 0.5062, 0.6698], ["O", 0.9975, 0.4776, 0.9642], ["O", 0.1812, 0.869, 0.9657], ["Sc", 0.9986, 0.3246, 0.9412], ["B", 0.6489, 0.4687, 0.8044], ["O", 0.0028, 0.0107, 0.6121], ["B", 0.5889, 0.5671, 0.7798], ["B", 0.8344, 0.9949, 0.9565], ["B", 0.2564, 0.9996, 0.952], ["O", 0.728, 0.8613, 0.8841], ["O", 0.1208, 0.8185, 0.6125], ["Sc", 0.1709, 0.1766, 0.6387], ["Sc", 0.4963, 0.8338, 0.6358], ["B", 0.6184, 0.3799, 0.9391], ["O", 0.6618, 0.9515, 0.7425], ["B", 0.1949, 0.0011, 0.6888], ["O", 0.1351, 0.2713, 0.9153], ["O", 0.6578, 0.021, 0.8576], ["O", 0.2634, 0.089, 0.6663], ["O", 0.9981, 0.563, 0.7185], ["O", 0.9021, 0.2793, 0.6589]]}, "structure_after_r2scan": {"lattice_angstrom": [[9.228, 5.328, 0.0], [-9.228, 5.328, 0.0], [0.0, 0.0, 47.417]], "sites_fractional": [["Si", 0.004, 0.4992, 0.5796], ["Si", 0.1592, 0.8303, 0.5779], ["Si", 0.0014, 0.0038, 0.5774], ["Si", 0.1686, 0.334, 0.578], ["Si", 0.3337, 0.6665, 0.5779], ["Si", 0.3327, 0.1655, 0.5777], ["Si", 0.5034, 0.4984, 0.5772], ["Si", 0.6689, 0.8354, 0.5778], ["Si", 0.4963, 0.9981, 0.5773], ["Si", 0.6635, 0.3348, 0.5765], ["Si", 0.837, 0.671, 0.5765], ["Si", 0.8307, 0.1686, 0.5795], ["C", 0.167, 0.6674, 0.5652], ["C", 0.3291, 0.9972, 0.5651], ["C", 0.168, 0.168, 0.5646], ["C", 0.3361, 0.5009, 0.5652], ["C", 0.5008, 0.8331, 0.5648], ["C", 0.4977, 0.3317, 0.5634], ["C", 0.6679, 0.6677, 0.5649], ["C", 0.8336, 0.0034, 0.5653], ["C", 0.6649, 0.1676, 0.5653], ["C", 0.8355, 0.5009, 0.5658], ["C", 0.9997, 0.8368, 0.5634], ["C", 0.9995, 0.3319, 0.5654], ["Si", 0.1667, 0.6668, 0.5252], ["Si", 0.332, 0.9991, 0.525], ["Si", 0.1669, 0.1668, 0.5248], ["Si", 0.3339, 0.5, 0.525], ["Si", 0.5, 0.833, 0.5249], ["Si", 0.499, 0.3326, 0.5243], ["Si", 0.6668, 0.6669, 0.5248], ["Si", 0.8335, 0.001, 0.5251], ["Si", 0.6666, 0.1668, 0.525], ["Si", 0.8342, 0.5001, 0.5252], ["Si", 0.0002, 0.8343, 0.5243], ["Si", 0.9995, 0.3327, 0.5254], ["C", 0.1667, 0.5, 0.5117], ["C", 0.3333, 0.8333, 0.5117], ["C", 0.1667, 1.0, 0.5117], ["C", 0.3333, 0.3333, 0.5117], ["C", 0.5, 0.6667, 0.5117], ["C", 0.5, 0.1667, 0.5117], ["C", 0.6667, 0.5, 0.5117], ["C", 0.8333, 0.8333, 0.5117], ["C", 0.6667, 1.0, 0.5117], ["C", 0.8333, 0.3333, 0.5117], ["C", 0.0, 0.6667, 0.5117], ["C", 0.0, 0.1667, 0.5117], ["Si", 0.1667, 0.5, 0.4717], ["Si", 0.3333, 0.8333, 0.4717], ["Si", 0.1667, 1.0, 0.4717], ["Si", 0.3333, 0.3333, 0.4717], ["Si", 0.5, 0.6667, 0.4717], ["Si", 0.5, 0.1667, 0.4717], ["Si", 0.6667, 0.5, 0.4717], ["Si", 0.8333, 0.8333, 0.4717], ["Si", 0.6667, 1.0, 0.4717], ["Si", 0.8333, 0.3333, 0.4717], ["Si", 0.0, 0.6667, 0.4717], ["Si", 0.0, 0.1667, 0.4717], ["C", 0.1667, 0.6667, 0.4584], ["C", 0.3333, 0.0, 0.4584], ["C", 0.1667, 0.1667, 0.4584], ["C", 0.3333, 0.5, 0.4584], ["C", 0.5, 0.8333, 0.4584], ["C", 0.5, 0.3333, 0.4584], ["C", 0.6667, 0.6667, 0.4584], ["C", 0.8333, 0.0, 0.4584], ["C", 0.6667, 0.1667, 0.4584], ["C", 0.8333, 0.5, 0.4584], ["C", 0.0, 0.8333, 0.4584], ["C", 0.0, 0.3333, 0.4584], ["Si", 0.1667, 0.6667, 0.4186], ["Si", 0.3333, 0.0, 0.4186], ["Si", 0.1667, 0.1667, 0.4186], ["Si", 0.3333, 0.5, 0.4186], ["Si", 0.5, 0.8333, 0.4186], ["Si", 0.5, 0.3333, 0.4186], ["Si", 0.6667, 0.6667, 0.4186], ["Si", 0.8333, 0.0, 0.4186], ["Si", 0.6667, 0.1667, 0.4186], ["Si", 0.8333, 0.5, 0.4186], ["Si", 0.0, 0.8333, 0.4186], ["Si", 0.0, 0.3333, 0.4186], ["C", 1.0, 0.5, 0.4055], ["C", 0.1667, 0.8333, 0.4055], ["C", 0.0, 0.0, 0.4055], ["C", 0.1667, 0.3333, 0.4055], ["C", 0.3333, 0.6667, 0.4055], ["C", 0.3333, 0.1667, 0.4055], ["C", 0.5, 0.5, 0.4055], ["C", 0.6667, 0.8333, 0.4055], ["C", 0.5, 1.0, 0.4055], ["C", 0.6667, 0.3333, 0.4055], ["C", 0.8333, 0.6667, 0.4055], ["C", 0.8333, 0.1667, 0.4055], ["Si", 1.0, 0.5, 0.3655], ["Si", 0.1667, 0.8333, 0.3655], ["Si", 0.0, 0.0, 0.3655], ["Si", 0.1667, 0.3333, 0.3655], ["Si", 0.3333, 0.6667, 0.3655], ["Si", 0.3333, 0.1667, 0.3655], ["Si", 0.5, 0.5, 0.3655], ["Si", 0.6667, 0.8333, 0.3655], ["Si", 0.5, 1.0, 0.3655], ["Si", 0.6667, 0.3333, 0.3655], ["Si", 0.8333, 0.6667, 0.3655], ["Si", 0.8333, 0.1667, 0.3655], ["C", 0.1667, 0.6667, 0.3522], ["C", 0.3333, 0.0, 0.3522], ["C", 0.1667, 0.1667, 0.3522], ["C", 0.3333, 0.5, 0.3522], ["C", 0.5, 0.8333, 0.3522], ["C", 0.5, 0.3333, 0.3522], ["C", 0.6667, 0.6667, 0.3522], ["C", 0.8333, 0.0, 0.3522], ["C", 0.6667, 0.1667, 0.3522], ["C", 0.8333, 0.5, 0.3522], ["C", 0.0, 0.8333, 0.3522], ["C", 0.0, 0.3333, 0.3522], ["H", 0.1667, 0.6667, 0.3297], ["H", 0.3333, 0.0, 0.3297], ["H", 0.1667, 0.1667, 0.3297], ["H", 0.3333, 0.5, 0.3297], ["H", 0.5, 0.8333, 0.3297], ["H", 0.5, 0.3333, 0.3297], ["H", 0.6667, 0.6667, 0.3297], ["H", 0.8333, 0.0, 0.3297], ["H", 0.6667, 0.1667, 0.3297], ["H", 0.8333, 0.5, 0.3297], ["H", 0.0, 0.8333, 0.3297], ["H", 0.0, 0.3333, 0.3297], ["Si", 0.9986, 0.4951, 0.9982], ["Si", 0.1666, 0.8364, 0.0003], ["Si", 0.9946, 0.9988, 0.0006], ["Si", 0.1682, 0.3345, 0.0004], ["Si", 0.3369, 0.6701, 0.0005], ["Si", 0.3283, 0.16, 0.0009], ["Si", 0.4971, 0.4982, 0.9994], ["Si", 0.6713, 0.8374, 0.001], ["Si", 0.4985, 0.9939, 0.0011], ["Si", 0.6635, 0.3318, 0.9982], ["Si", 0.8321, 0.666, 0.9994], ["Si", 0.835, 0.1623, 0.0005], ["C", 0.1654, 0.6666, 0.0117], ["C", 0.3342, 0.9987, 0.0142], ["C", 0.1652, 0.1653, 0.0132], ["C", 0.3332, 0.5019, 0.0133], ["C", 0.5026, 0.8324, 0.0145], ["C", 0.497, 0.3298, 0.0125], ["C", 0.6656, 0.6655, 0.0125], ["C", 0.8334, 0.0003, 0.0156], ["C", 0.6666, 0.1656, 0.0114], ["C", 0.8321, 0.4982, 0.0118], ["C", 0.9988, 0.8327, 0.0129], ["C", 0.9996, 0.3313, 0.0133], ["Si", 0.1659, 0.6663, 0.0524], ["Si", 0.3336, 0.9999, 0.0535], ["Si", 0.1661, 0.1664, 0.053], ["Si", 0.3334, 0.5006, 0.0529], ["Si", 0.5007, 0.833, 0.0536], ["Si", 0.4995, 0.3325, 0.0526], ["Si", 0.6662, 0.6663, 0.0526], ["Si", 0.8335, 0.0003, 0.054], ["Si", 0.6668, 0.1666, 0.0524], ["Si", 0.8331, 0.4995, 0.0522], ["Si", 0.9996, 0.833, 0.0529], ["Si", 0.9998, 0.3328, 0.0529], ["C", 0.1667, 0.5, 0.0663], ["C", 0.3333, 0.8333, 0.0663], ["C", 0.1667, 1.0, 0.0663], ["C", 0.3333, 0.3333, 0.0663], ["C", 0.5, 0.6667, 0.0663], ["C", 0.5, 0.1667, 0.0663], ["C", 0.6667, 0.5, 0.0663], ["C", 0.8333, 0.8333, 0.0663], ["C", 0.6667, 1.0, 0.0663], ["C", 0.8333, 0.3333, 0.0663], ["C", 0.0, 0.6667, 0.0663], ["C", 0.0, 0.1667, 0.0663], ["Si", 0.1667, 0.5, 0.1062], ["Si", 0.3333, 0.8333, 0.1062], ["Si", 0.1667, 1.0, 0.1062], ["Si", 0.3333, 0.3333, 0.1062], ["Si", 0.5, 0.6667, 0.1062], ["Si", 0.5, 0.1667, 0.1062], ["Si", 0.6667, 0.5, 0.1062], ["Si", 0.8333, 0.8333, 0.1062], ["Si", 0.6667, 1.0, 0.1062], ["Si", 0.8333, 0.3333, 0.1062], ["Si", 0.0, 0.6667, 0.1062], ["Si", 0.0, 0.1667, 0.1062], ["C", 0.1667, 0.6667, 0.1195], ["C", 0.3333, 0.0, 0.1195], ["C", 0.1667, 0.1667, 0.1195], ["C", 0.3333, 0.5, 0.1195], ["C", 0.5, 0.8333, 0.1195], ["C", 0.5, 0.3333, 0.1195], ["C", 0.6667, 0.6667, 0.1195], ["C", 0.8333, 0.0, 0.1195], ["C", 0.6667, 0.1667, 0.1195], ["C", 0.8333, 0.5, 0.1195], ["C", 0.0, 0.8333, 0.1195], ["C", 0.0, 0.3333, 0.1195], ["Si", 0.1667, 0.6667, 0.1593], ["Si", 0.3333, 0.0, 0.1593], ["Si", 0.1667, 0.1667, 0.1593], ["Si", 0.3333, 0.5, 0.1593], ["Si", 0.5, 0.8333, 0.1593], ["Si", 0.5, 0.3333, 0.1593], ["Si", 0.6667, 0.6667, 0.1593], ["Si", 0.8333, 0.0, 0.1593], ["Si", 0.6667, 0.1667, 0.1593], ["Si", 0.8333, 0.5, 0.1593], ["Si", 0.0, 0.8333, 0.1593], ["Si", 0.0, 0.3333, 0.1593], ["C", 1.0, 0.5, 0.1725], ["C", 0.1667, 0.8333, 0.1725], ["C", 0.0, 0.0, 0.1725], ["C", 0.1667, 0.3333, 0.1725], ["C", 0.3333, 0.6667, 0.1725], ["C", 0.3333, 0.1667, 0.1725], ["C", 0.5, 0.5, 0.1725], ["C", 0.6667, 0.8333, 0.1725], ["C", 0.5, 1.0, 0.1725], ["C", 0.6667, 0.3333, 0.1725], ["C", 0.8333, 0.6667, 0.1725], ["C", 0.8333, 0.1667, 0.1725], ["Si", 1.0, 0.5, 0.2124], ["Si", 0.1667, 0.8333, 0.2124], ["Si", 0.0, 0.0, 0.2124], ["Si", 0.1667, 0.3333, 0.2124], ["Si", 0.3333, 0.6667, 0.2124], ["Si", 0.3333, 0.1667, 0.2124], ["Si", 0.5, 0.5, 0.2124], ["Si", 0.6667, 0.8333, 0.2124], ["Si", 0.5, 1.0, 0.2124], ["Si", 0.6667, 0.3333, 0.2124], ["Si", 0.8333, 0.6667, 0.2124], ["Si", 0.8333, 0.1667, 0.2124], ["C", 0.1667, 0.6667, 0.2257], ["C", 0.3333, 0.0, 0.2257], ["C", 0.1667, 0.1667, 0.2257], ["C", 0.3333, 0.5, 0.2257], ["C", 0.5, 0.8333, 0.2257], ["C", 0.5, 0.3333, 0.2257], ["C", 0.6667, 0.6667, 0.2257], ["C", 0.8333, 0.0, 0.2257], ["C", 0.6667, 0.1667, 0.2257], ["C", 0.8333, 0.5, 0.2257], ["C", 0.0, 0.8333, 0.2257], ["C", 0.0, 0.3333, 0.2257], ["H", 0.1667, 0.6667, 0.2483], ["H", 0.3333, 0.0, 0.2483], ["H", 0.1667, 0.1667, 0.2483], ["H", 0.3333, 0.5, 0.2483], ["H", 0.5, 0.8333, 0.2483], ["H", 0.5, 0.3333, 0.2483], ["H", 0.6667, 0.6667, 0.2483], ["H", 0.8333, 0.0, 0.2483], ["H", 0.6667, 0.1667, 0.2483], ["H", 0.8333, 0.5, 0.2483], ["H", 0.0, 0.8333, 0.2483], ["H", 0.0, 0.3333, 0.2483], ["O", 0.1125, 0.0676, 0.8848], ["O", 0.6648, 0.8586, 0.6671], ["O", 0.1657, 0.0527, 0.7121], ["O", 0.3377, 0.6635, 0.6128], ["B", 0.9902, 0.7726, 0.6254], ["O", 0.4277, 0.1734, 0.7882], ["O", 0.4848, 0.4215, 0.8613], ["O", 0.1904, 0.1565, 0.757], ["B", 0.6866, 0.8588, 0.7261], ["O", 0.1863, 0.8622, 0.6908], ["O", 0.9655, 0.9964, 0.9667], ["O", 0.2825, 0.3908, 0.736], ["O", 0.6992, 0.8732, 0.9673], ["O", 0.0229, 0.4985, 0.6134], ["B", 0.7958, 0.8639, 0.9123], ["Sc", 0.7044, 0.1142, 0.768], ["Sc", 0.8411, 0.8978, 0.6425], ["B", 0.9371, 0.8835, 0.8218], ["B", 0.5467, 0.757, 0.6821], ["B", 0.7883, 0.6421, 0.9383], ["B", 0.1189, 0.0424, 0.7394], ["O", 0.4456, 0.3152, 0.7484], ["B", 0.7899, 0.202, 0.6412], ["O", 0.9707, 0.8038, 0.6526], ["B", 0.9025, 0.8177, 0.7317], ["O", 0.5305, 0.3555, 0.6523], ["O", 0.6787, 0.3721, 0.8202], ["O", 0.7272, 0.507, 0.9276], ["Sc", 0.1121, 0.7476, 0.7985], ["O", 0.5794, 0.6298, 0.7602], ["Sc", 0.1737, 0.507, 0.6392], ["O", 0.4782, 0.1376, 0.8468], ["O", 0.2362, 0.9733, 0.861], ["B", 0.5667, 0.3978, 0.6245], ["O", 0.5361, 0.4728, 0.8023], ["B", 0.2473, 0.8094, 0.6706], ["O", 0.399, 0.8353, 0.9246], ["O", 0.3571, 0.6982, 0.966], ["O", 0.5534, 0.0455, 0.7986], ["B", 0.9982, 0.6345, 0.736], ["O", 0.2945, 0.9207, 0.7949], ["O", 0.9737, 0.0916, 0.6614], ["B", 0.0094, 0.2348, 0.6637], ["O", 0.1714, 0.6203, 0.8197], ["O", 0.3039, 0.1306, 0.9654], ["B", 0.7109, 0.9399, 0.8695], ["O", 0.4777, 0.9628, 0.9668], ["O", 0.1793, 0.3368, 0.6124], ["O", 0.2135, 0.1651, 0.8393], ["O", 0.4256, 0.6668, 0.668], ["O", 0.8189, 0.1672, 0.6142], ["O", 0.7513, 0.5736, 0.7847], ["Sc", 0.9841, 0.1988, 0.8282], ["B", 0.1704, 0.5032, 0.8173], ["O", 0.6093, 0.2227, 0.7533], ["B", 0.4546, 0.4594, 0.8846], ["O", 0.3812, 0.9017, 0.6606], ["O", 0.923, 0.3316, 0.9032], ["O", 0.8348, 0.677, 0.9652], ["B", 0.3013, 0.2874, 0.7471], ["B", 0.0848, 0.1756, 0.8929], ["O", 0.3051, 0.9999, 0.9246], ["O", 0.5662, 0.4809, 0.6955], ["O", 0.8577, 0.6958, 0.6112], ["O", 0.653, 0.326, 0.9638], ["B", 0.1845, 0.0691, 0.8611], ["Sc", 0.343, 0.3425, 0.9391], ["O", 0.829, 0.987, 0.9257], ["O", 0.1747, 0.3379, 0.966], ["B", 0.4995, 0.2375, 0.7623], ["O", 0.1578, 0.6681, 0.6632], ["B", 0.4128, 0.83, 0.9532], ["O", 0.8486, 0.1421, 0.9654], ["B", 0.3755, 0.9367, 0.9122], ["B", 0.423, 0.0389, 0.7947], ["O", 0.8882, 0.3035, 0.8517], ["B", 0.9334, 0.2873, 0.8783], ["Sc", 0.426, 0.2826, 0.8291], ["O", 0.9012, 0.9785, 0.8237], ["O", 0.4837, 0.9863, 0.6114], ["Sc", 0.6913, 0.1918, 0.8316], ["O", 0.9204, 0.7041, 0.7239], ["O", 0.8045, 0.7479, 0.9191], ["O", 0.4093, 0.497, 0.9053], ["O", 0.9709, 0.7869, 0.8202], ["O", 0.8359, 0.1921, 0.8011], ["O", 0.6395, 0.3374, 0.6112], ["O", 0.0004, 0.1999, 0.8732], ["B", 0.3826, 0.0288, 0.8646], ["O", 0.4852, 0.4845, 0.9656], ["O", 0.6584, 0.1542, 0.6519], ["Sc", 0.4783, 0.5364, 0.724], ["O", 0.4311, 0.9773, 0.8853], ["O", 0.154, 0.3332, 0.6651], ["O", 0.524, 0.4856, 0.6119], ["O", 0.9984, 0.9231, 0.7497], ["O", 0.1674, 0.3839, 0.8155], ["O", 0.7921, 0.8246, 0.7192], ["Sc", 0.4587, 0.1099, 0.6426], ["B", 0.6281, 0.4502, 0.6741], ["O", 0.6732, 0.8409, 0.6125], ["O", 0.4958, 0.3029, 0.9251], ["Sc", 0.9648, 0.6355, 0.6831], ["O", 0.0468, 0.6638, 0.7625], ["O", 0.5523, 0.7603, 0.7119], ["O", 0.3347, 0.1649, 0.6126], ["O", 0.7701, 0.5035, 0.67], ["O", 0.9968, 0.4719, 0.9644], ["O", 0.1837, 0.8682, 0.9657], ["Sc", 0.0031, 0.3212, 0.9418], ["B", 0.6717, 0.4698, 0.8048], ["O", 0.0076, 0.0114, 0.6122], ["B", 0.6186, 0.5712, 0.7797], ["B", 0.8348, 0.9911, 0.9566], ["B", 0.2651, 0.9977, 0.9522], ["O", 0.7425, 0.8572, 0.8834], ["O", 0.1227, 0.8178, 0.6126], ["Sc", 0.1781, 0.1774, 0.6385], ["Sc", 0.4993, 0.828, 0.6363], ["B", 0.6218, 0.3764, 0.9391], ["O", 0.6993, 0.9639, 0.7427], ["B", 0.2082, 0.0028, 0.6895], ["O", 0.1358, 0.2537, 0.916], ["O", 0.6828, 0.0151, 0.8537], ["O", 0.2698, 0.0879, 0.6665], ["O", 0.0099, 0.5518, 0.7164], ["O", 0.9136, 0.2824, 0.6583]]}, "definitions": "The barrier for holes is the channel's valence edge less the insulator's, and that for electrons is the insulator's conduction edge less the channel's. By our own rule, the glass's valence edge passes over one filled level for every 20 anions, which in oxides usually puts it 0.2 to 0.7 eV under the highest, and with nitrogen can put it further. Its conduction edge passes over up to as many empty levels that are spread over fewer than ten atoms.", "run_times": ["r²SCAN and HSE06 on the channel's crystal (8 atoms): 8 s on 16 vCPUs (Intel Xeon).", "melt, quench and vibrations of the glass with PET-MAD, 6 runs (125 atoms): 2,438 to 2,941 s each on 4 vCPUs (AMD EPYC).", "r²SCAN relaxation of the glass in the DFT code, 6 runs (125 atoms): 363 to 1,267 s each on 16 vCPUs (AMD EPYC, Intel Xeon).", "levels of the glass in the DFT code, once with HSE06 and twice with dielectric-dependent PBE0, 6 runs (125 atoms): 294 to 540 s each on 16 vCPUs (AMD EPYC).", "melt and quench of the insulator on the channel with PET-MAD, 10 runs (295 atoms): 1,328 to 2,166 s each on 16 vCPUs (AMD EPYC).", "r²SCAN relaxation of the stack in the DFT code, 10 runs (391 atoms): 199 to 843 s each on 16 vCPUs (Intel Xeon)."]}